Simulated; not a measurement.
{"formula": "ScInS3", "space_group": "Cmc2_1", "property": "spin–orbit splittings at the band edges", "method": {"name": "r²SCAN with spin–orbit coupling", "program": "dft", "known_error": "In our tests on 11 semiconductors with no atom heavier than tellurium, r²SCAN's split-off energies were typically 5% under the measured ones (in Carrier and Wei, arXiv:cond-mat/0403409), while its gaps are usually too narrow, and its spin splittings have had only one test against measurement (Sakano et al., arXiv:1205.3005)."}, "notes": ["The bands, and so the gap, were made self-consistent with spin–orbit coupling, with no atom moved.", "Coordinates of k are in the reciprocal axes of the conventional cell.", "The remaining notes are on the crystal's structure and ground state.", "The gap in r²SCAN+rVV10 is typically 20 to 30% too narrow, by our tests."], "structure": {"cell": {"a": 3.87, "b": 19.01, "c": 6.332}, "sites": [["Sc", "4a", 0, 0.1698, 0], ["In", "4a", 0, 0.3896, 0.0615], ["S", "4a", 0, 0.0602, 0.7466], ["S", "4a", 0, 0.2738, 0.267], ["S", "4a", 0, 0.3923, 0.682]], "relaxed_in": "r²SCAN+rVV10", "starting_structure": "a calculated one from the Alexandria database"}, "values": {"r²SCAN_gap_without_the_coupling_eV": 1.99, "r²SCAN_gap_with_the_coupling_eV": 1.99, "valence_top_at": "Γ", "conduction_bottom_at": "near k = (0, 0.99, 0)", "valence_spin_splitting_meV": 0, "valence_spin_splitting_coefficient_α_eV_Å": "under 0.05", "conduction_spin_splitting_meV": 0, "conduction_spin_splitting_coefficient_α_eV_Å": "under 0.05"}, "ground_state": {"method": "r²SCAN+rVV10", "program": "dft", "energy_above_hull_meV_per_atom": 52, "magnetic_order": "none"}, "notes_on_the_results": {"notes": ["Without the coupling, neither edge is a threefold level that lies clear of the other bands, so no split-off energy is given.", "Spins at the valence edge: the band's two branches lie within 1 meV of each other. Near Γ they have no splitting that is linear in k, or one with a coefficient under 0.05 eV Å.", "Spins at the conduction edge: the band's two branches lie within 1 meV of each other. Near the zone-boundary point k = (0, 1, 0) they have no splitting that is linear in k, or one with a coefficient under 0.05 eV Å."]}, "run_times": {"this_property": ["r²SCAN single point, 2 runs (10 atoms): 4 s (36 k-points) and 9 s (200 k-points) on 4 vCPUs (AMD EPYC).", "r²SCAN single point with band energies, 2 runs (10 atoms, 36 k-points): 6 s (bands at 14 k-points) and 14 s (bands at 62 k-points) on 4 vCPUs (AMD EPYC).", "r²SCAN+SOC single point with band energies (10 atoms, 36 k-points, with a search for the band edges): 99 s on 16 vCPUs (AMD EPYC).", "Together these used 29 vCPU-minutes."]}}